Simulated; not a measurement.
{"film": "amorphous In–Ga–Zn oxide (In:Ga:Zn = 1:3:2)", "defect": "a proton", "series": "Protons in whole cells of amorphous In–Ga–Zn oxides, from film to film", "method": "Plane-wave PAW DFT in our DFT code, at the one k-point (¼, ¼, ¼) and at the film's own fixed lattice. r²SCAN found the structures, with the middle of a smooth cutoff at 330 eV in the searches and then at 540 eV. HSE06, DD-PBE0 and HISS are single points at those structures, at 510 eV. DD-PBE0 has 1/ε∞ = 0.294 of exact exchange, by the film's calculated ε∞, and HISS is a double range-separated hybrid. An even number of electrons was relaxed without spin, and then tested for a lower magnetic state in r²SCAN, but not in the hybrids. \"HSE06, relaxed\" has each structure converged again in HSE06. The search alone was at the k-point (½, ½, ½). A site is named by the metals about its O in the perfect film. The proton was relaxed from three starts on every O, and from more on the lower ones, with no anneal of the film. The hydride was relaxed in holes throughout the cell, and again about the lowest. A minimum or a hop wasn't kept if its atoms that move over 0.5 Å are 20 or more, and form a chain across the cell, and so join their own images. A glass can relax for good when it's disturbed. So at low or limiting minima the defect was undone and the film relaxed, and any gain of over 0.05 eV was added back there, and at each minimum that is nearer to that film than to the first. That test can miss a gain, so a low site may still owe some of its depth to one. It can also find a gain that a form hadn't taken, which puts that form too high. At −1, H was also searched throughout the cell as a hydroxyl beside two electrons that metals trap, mostly by drawing two metals together as the O between them made way. That search was at (¼, ¼, ¼), and passed over any form whose undoing left the glass itself lower. Each such form has its own correction for images. It had no hops, so how fast it arises is unknown. The table's energies are r²SCAN single points at 540 eV on the search's structures. An O's lowest minimum may also be one that the search for hops came upon, and the low sites were searched hardest. The cell's lowest were relaxed again at 540 eV. A linear fit of ours, of the hybrids' energies to interatomic distances, then picked any further minima of charge +1 that a hybrid might put under the lowest, and up to three of those were converged too. One was passed over if it lay in another relaxed film, or if its own or a neighbour's undoing showed a gain in r²SCAN, or by that fit one of over half its depth in a hybrid. No value is the fit's. A formation energy has the Fermi level at the same method's conduction edge, with the atoms at rest, counts O from ½O₂ and H from ½H₂, and has Kumagai and Oba's correction for a charge's images, as the mean over the cell's converged structures at that charge. The level is the Fermi level at which the lowest forms that were found at the two charges tie, wherever they lie in the cell. It's counted from that edge, so one in the gap is negative. Lengths, charges and harmonic wavenumbers are r²SCAN's. In, Ga and Zn count as bonded to O within 2.65, 2.35 and 2.5 Å, and to H within 2.45, 2.2 and 2.25. A bond to O is broken or made if it passes that by 0.15 Å on both sides.", "film's_making": "The film is modelled by 8 cubic, periodic and stoichiometric cells of 168 atoms, with no surface and no hydrogen of their own. A learned potential cooled each from a melt, at 10 K/ps from 1,900 to 700 K, at no pressure. r²SCAN relaxed the cells to zero pressure, though a cube keeps a shear stress of about 1 GPa, and aged them: it put a vacancy (neutral, and +2) or a proton at each O, or a hydride beside each metal atom, relaxed, undid that and relaxed again, and kept any form that was over 0.04 eV lower with no O–O or metal–metal bond. A wider search can still find lower ones. A sputtered or ALD film isn't made so, and its structure may differ.", "known_errors": "In six cells of different compositions, r²SCAN's search for the proton went on with more starts at every O and about 70% more hops, which lowered the lowest site in one, by 0.06 eV. An anneal by a learned potential, of 32 ps at up to 900 K, then led to a deeper site in two, by 0.12 and 0.18 eV (9 and 15% of the long-range barrier), or in all six, by up to 0.5, if changes that span the cell count. None of those cells was of lowered density. Some of a site's depth in a hybrid may be a gain of the film's that r²SCAN lacks. The remaining tests were of defects at single sites in such films. Forms in five compositions were relaxed again in cells eight times as large, in r²SCAN at the lower cutoff and with no new search. Some bare vacancies then gave their electrons to the band, and fell by 0.4 to 1.5 eV (30% of r²SCAN's gap or more), so the small cell can hold forms that a film wouldn't. They were all three neutral ones whose filled level lay within 0.3 eV of the conduction edge, three of 13 from there to 0.7, and seven of nine at +1 within 0.6, but none of 13 deeper forms. With electrons kept at the defect, 39 levels moved by 0.05 eV (root mean square; 4% of that gap), and 81 formation energies by 0.06, but 20 others, in which more than five atoms move over 0.5 Å, by 0.18 (15%). At the same structures, 16 r²SCAN levels differed in VASP by 0.04 eV, and 40 formation energies by 0.07 (root mean squares; 3 and 5% of the gap). From each method's conduction edge, 29 levels lay on average 0.57 eV higher in r²SCAN than in the RPA with G₀W₀'s edge, and 0.40 higher in HSE06 (19 and 14% of G₀W₀'s gap). DD-PBE0's and HISS's differed from the RPA's by 2 and 5% of it (root mean squares), though their gaps are 17% wider. Those tests were made before the hydroxyl was searched at −1. With about twice the starts its energy stayed within 0.05 eV at 17 of 24 sites, fell at six, by up to 0.3 eV (about 25% of r²SCAN's gap), and rose at one, by 0.4. A site then also starts from the whole cell's other minima, which lowered about one in eight, by a median of 0.3 eV and up to 1.2. Others may be missed by as much. In cells eight times as large, 20 forms with two electrons trapped beside one H were relaxed again too. Five of the nine whose filled level lay over r²SCAN's conduction edge or within 0.3 eV of it gave them to the band, but none of 11 deeper ones. With their electrons kept, their levels moved by 0.05 eV (root mean square; 3% of r²SCAN's gap). With the hydroxyl, 13 r²SCAN levels differed in VASP by 0.02 eV (2% of the gap), and 11 lay on average 0.57 eV over the RPA's, HSE06's 0.36 over, DD-PBE0's 0.04 under and HISS's 0.06 over (19, 12, 1 and 2% of G₀W₀'s gap). The correction for images puts its whole charge at the H, which by a model of two point charges lowers its level by about 0.02 eV.", "lab_check": "We found no measured thermodynamic level or formation energy of this defect in an amorphous film, so those and their trends with composition are unchecked. r²SCAN and HSE06 make H a shallow donor in crystalline ZnO, In₂O₃ and β-Ga₂O₃, as H or muonium is observed to be, while DD-PBE0 and HISS put its (+1/−1) level 0.3 eV under β-Ga₂O₃'s conduction edge. In dense amorphous InGaZnO₄ each method makes the lowest H⁺ stabler than the lowest H⁻ up to the conduction edge, in all eight cells, and in HSE06 no neutral atom was stable at any of 58 sites, as measured carriers and muons imply. A hydroxyl beside two trapped electrons, which was searched after that check, is stabler than the cell's lowest H⁺ at the edge in one of them in DD-PBE0 and HISS, and in none in r²SCAN or HSE06. With no bar set, H⁻'s filled level there (at the 50 or so sites where it stood out from the valence band) was on average 27% shallower in HSE06 than a measured state that grows with H but may be OH's, and 3 to 6% deeper in HISS and DD-PBE0. Five of hydrogen's harmonic wavenumbers in crystalline ZnO and In₂O₃ were 5.3% from measured ones in r²SCAN (root mean square, with the stretches' anharmonicity taken out), which just misses our bar of 5%. HSE06's gap of amorphous InGaZnO₄ is 21% under measured ones, and DD-PBE0's and HISS's are 8 to 9% over.", "cell": {"name": "cell 3", "atoms": "In12 Ga36 Zn24 O96", "side_Å": 12.78, "film's_density_g/cm³": 5.48, "defects_per_cm³": "5e+20"}, "table_in_r²SCAN": {"columns": "the O and its metals; and at its lowest minimum, H's distances to that O and to the next in Å, the furthest move of an atom of the film in Å, and the energy. Energies are in eV, over the table's lowest.", "rows": ["72 In3Ga 1.002 1.57 0.4 1.35", "73 Ga2Zn 0.975 2.57 0.5 1.27", "74 InGaZn2 0.983 1.84 1.8 0.69", "75 In2GaZn 0.972 2.21 0.6 1.26", "76 InGa2Zn 1.009 1.58 1.1 1.55", "77 GaZn2 0.988 1.83 0.6 0.90", "78 Ga2Zn 0.987 2.03 0.7 0.88", "79 Ga3 0.987 1.85 0.7 1.29", "80 InGa2 0.996 1.67 0.3 0.62", "81 InGa2 0.998 1.64 0.5 1.66", "82 InGaZn 1.038 1.51 0.7 1.21", "83 InGaZn 0.973 2.32 0.9 1.02", "84 In3Zn 0.990 1.66 0.8 0.91", "85 InGaZn 0.978 2.30 0.6 0.74", "86 InGaZn3 0.990 1.69 1.8 1.10", "87 InGaZn 0.970 2.63 0.6 0.44", "88 Ga3Zn 1.058 1.42 0.8 1.35", "89 Ga3 0.979 1.95 2.0 0.79", "90 Ga2Zn2 0.971 2.17 1.9 0.91", "91 InGa2Zn 0.978 1.81 0.8 1.09", "92 InGa2 0.994 1.94 0.4 1.30", "93 In2GaZn 1.061 1.39 0.9 0.95", "94 InGa2Zn 1.018 1.55 0.7 1.27", "95 In2GaZn 0.992 1.78 0.6 1.25", "96 Ga3 1.042 1.45 0.6 1.30", "97 InGaZn2 1.023 1.59 0.9 1.90", "98 Ga2Zn 1.010 1.61 0.8 1.49", "99 InGa2Zn 0.976 2.06 0.6 1.79", "100 Ga3Zn 1.030 1.53 0.6 1.45", "101 Ga2Zn 1.038 1.53 0.6 1.45", "102 InGa2 0.986 1.94 0.5 1.11", "103 GaZn2 0.996 1.90 0.6 0.85", "104 Ga2Zn 1.002 1.73 0.6 1.58", "105 Ga2Zn2 0.986 1.85 0.5 0.96", "106 GaZn2 0.997 1.73 0.6 1.03", "108 InGa3 0.999 1.60 1.1 1.03", "109 Ga2Zn 1.012 1.67 0.5 1.19", "110 In2Ga 0.966 2.14 0.3 1.62", "111 Ga3Zn 0.982 1.79 0.7 1.85", "112 InGaZn2 1.003 1.68 0.9 1.60", "113 In2Ga 0.992 1.78 0.5 0.75", "114 InGa2Zn 0.980 2.02 0.7 2.07", "115 In2Ga 1.004 1.67 0.3 1.43", "116 Ga2Zn 0.970 2.35 0.7 1.23", "117 Ga3 0.967 2.24 0.9 1.09", "118 GaZn2 0.983 2.02 0.6 0.94", "119 InGaZn 1.002 1.68 0.6 1.14", "120 GaZn2 0.980 2.07 0.5 0.68", "121 Ga2Zn 1.001 1.81 0.5 1.32", "122 InZn3 0.972 2.12 0.6 0.89", "123 Ga2Zn 1.005 1.69 0.5 0.74", "124 Ga2Zn2 0.989 1.77 0.7 1.43", "125 InGa2 0.970 2.67 0.6 0.84", "126 InZn3 0.996 1.60 0.7 1.20", "127 Ga2Zn 0.969 2.66 0.8 0.93", "128 GaZn2 1.036 1.53 0.6 1.29", "129 InGa2 0.984 1.89 0.7 1.34", "130 InGaZn 1.011 1.53 1.2 0.85", "131 InGa2Zn 0.972 2.42 1.5 1.10", "132 GaZn2 0.978 2.12 0.3 0.98", "133 InGa2Zn 0.981 1.89 0.4 1.49", "134 Ga2Zn2 0.982 2.15 0.8 1.25", "135 Ga2Zn 0.995 1.74 0.5 1.20", "136 Ga2Zn2 1.005 1.58 0.9 1.02", "137 In2Ga2 0.971 2.05 0.5 1.57", "138 Ga2 0.973 2.49 1.2 0.50", "139 In2Ga 0.987 2.04 0.5 1.60", "140 Ga2Zn 0.992 1.62 0.6 0.98", "141 In2Zn2 0.974 2.24 2.4 0.00", "142 In2GaZn 0.980 2.15 0.4 1.21", "143 InGaZn2 1.008 1.66 0.8 1.58", "144 In2Zn 0.971 2.11 0.6 0.72", "146 InGaZn 0.977 2.03 0.3 1.41", "147 GaZn2 1.048 1.51 0.6 0.99", "148 InGa2 1.031 1.58 0.3 1.83", "149 Ga3 0.979 1.75 0.8 1.11", "150 InGaZn 0.980 2.16 0.3 1.28", "151 Ga2Zn2 1.035 1.44 1.1 1.09", "152 InGa2 1.005 1.67 0.3 1.60", "153 InGaZn 0.978 2.04 0.8 1.09", "154 Ga3 1.013 1.60 0.7 1.31", "155 Ga2Zn 0.986 1.88 0.3 1.63", "156 Ga3 1.008 1.70 0.4 1.15", "157 InGaZn 0.966 2.40 2.0 0.98", "158 Ga2Zn 1.008 1.68 0.6 0.78", "159 Ga2Zn2 0.968 2.52 1.1 1.45", "160 Ga3Zn 0.984 1.77 0.6 1.48", "161 InGa2 1.021 1.56 0.6 1.07", "162 Ga2Zn 0.966 2.36 0.8 1.28", "163 GaZn3 1.011 1.59 0.9 0.97", "164 GaZn3 1.016 1.57 0.7 0.96", "165 Ga2Zn 0.995 1.68 0.6 1.31", "166 In2GaZn 0.971 2.55 1.3 1.25", "167 Ga2Zn 1.004 1.74 0.5 1.14"], "mean_eV": 1.17, "standard_deviation_eV": 0.34, "mean_by_metals_eV": {"GaZn2": "0.96 at 8 sites", "InGaZn": "1.02 at 11 sites", "Ga3": "1.15 at 7 sites", "Ga2Zn2": "1.16 at 7 sites", "In2GaZn": "1.18 at 5 sites", "Ga2Zn": "1.20 at 17 sites", "InGa2": "1.26 at 9 sites", "In2Ga": "1.35 at 4 sites", "InGaZn2": "1.44 at 4 sites", "InGa2Zn": "1.48 at 7 sites", "Ga3Zn": "1.53 at 4 sites"}}, "O_on_which_no_minimum_was_kept": {"InGa2": 1}, "cell's_gap_eV": {"r²SCAN": 1.78, "HSE06": 2.94, "DD-PBE0": 4.08, "HISS": 3.87, "HSE06, relaxed": 3.0}, "lowest_at_charge_+1": [{"site": "O 141 (In2Zn2)", "its_metals_in_the_perfect_film_(and_how_many_O_each_has)": "Zn at 1.95 Å (4 O), In at 2.10 Å (6 O), Zn at 2.11 Å (5 O), In at 2.19 Å (5 O)", "hydrogen_is": "a hydroxyl", "hydrogen": [{"nearest_O_Å": 0.974, "next_O_Å": 2.25, "between_those_O_Å": 3.18, "nearest_O's_metals": "In at 2.14 Å (6 O), Zn at 2.17 Å (5 O), In at 2.27 Å (5 O)", "Bader_charge_e": 0.62}], "H's_wavenumbers_cm⁻¹": [3609, 882, 780], "film's_change": {"furthest_move": "Zn by 2.44 Å", "move_over_0.5_Å": "1 Zn and 1 O", "bonds_broken": "1 In–O and 3 Zn–O", "bonds_made": "3 Zn–O"}, "atoms_within_3.5_Å_xyz": "H 0.00 0.00 0.00; O 0.15 0.96 -0.08; O 0.44 -2.20 0.11; O -1.09 -0.02 -2.38; Zn 2.05 1.33 -1.06; O -2.72 0.31 -0.03; In 0.62 2.10 1.67; In -1.75 2.14 -0.45; O 2.24 -0.56 -1.75; Ga 1.54 -2.27 -1.36; O 0.88 0.38 2.93; O -1.74 -0.91 2.54; Ga -2.82 -0.46 -1.74; Zn -1.15 -3.14 -0.59", "formation_energy_eV": {"r²SCAN": -1.25, "HSE06": -1.02, "DD-PBE0": -0.55, "HISS": -0.63, "HSE06, relaxed": -0.99}}], "lowest_H⁻_at_charge_−1,_from_162_starts": [{"hydrogen_is": "H on metal", "hydrogen": [{"nearest_O_Å": 2.502, "its_metals": "Ga at 1.64 Å (4 O), Zn at 1.76 Å (4 O)", "Bader_charge_e": -0.44}], "H's_wavenumbers_cm⁻¹": [1718, 936, 702], "film's_change": {"furthest_move": "Zn by 0.44 Å", "bonds_broken": "1 Ga–O", "bonds_made": "1 Zn–O"}, "atoms_within_3.5_Å_xyz": "H 0.00 0.00 0.00; Ga 1.33 -0.31 0.91; Zn -0.82 -0.55 -1.46; O 0.29 -2.17 -1.21; O 0.63 0.70 2.34; O 2.46 0.79 -0.27; O 0.62 -2.10 1.65; O -2.02 1.39 1.41; O -2.64 -0.94 -0.50; O -0.18 0.59 -2.84; Ga -1.49 2.60 0.12; O 0.05 2.88 -0.90; O -2.56 1.66 -1.10; Ga -0.27 -3.32 0.13; Zn -1.22 0.90 3.08; Ga -3.38 0.55 0.46"}, {"hydrogen_is": "H on metal", "hydrogen": [{"nearest_O_Å": 2.548, "its_metals": "Zn at 1.65 Å (3 O), Zn at 1.67 Å (3 O)", "Bader_charge_e": -0.45}], "H's_wavenumbers_cm⁻¹": [1824, 631, 554], "film's_change": {"furthest_move": "O by 0.82 Å", "move_over_0.5_Å": "2 O", "bonds_broken": "1 Zn–O", "bonds_made": "1 Ga–O"}}], "level_(+1/−1)_with_H⁻_alone_at_−1,_from_the_conduction_edge_eV": {"HSE06, relaxed": 0.82}, "methods_agree_on_its_sign": true, "lowest_hydroxyls_beside_two_trapped_electrons_at_charge_−1,_from_392_starts": [{"hydrogen_is": "a hydroxyl", "hydrogen": [{"nearest_O_Å": 0.984, "next_O_Å": 1.89, "between_those_O_Å": 2.85, "nearest_O's_metals": "Zn at 2.01 Å (4 O), Ga at 2.03 Å (4 O)", "Bader_charge_e": 0.61}], "trapped_electrons": {"of_the_highest_filled_level": "In with 3 O has 26% (and gains 0.80 e), Ga with 4 O has 11% (and gains 0.29 e)", "closest_of_those_metals": "In–Ga at 2.63 Å, against 2.93 in the perfect film"}, "H's_wavenumbers_cm⁻¹": [3369, 1002, 826], "film's_change": {"furthest_move": "O by 1.55 Å", "move_over_0.5_Å": "1 O and 1 Zn", "bonds_broken": "1 In–O and 1 Zn–O", "bonds_made": "1 Ga–O and 1 Zn–O"}, "formation_energy_eV": {"r²SCAN": 0.34, "HSE06": 0.09, "DD-PBE0": -0.35, "HISS": -0.11, "HSE06, relaxed": 0.05}}, {"hydrogen_is": "a hydroxyl", "hydrogen": [{"nearest_O_Å": 1.013, "next_O_Å": 1.58, "between_those_O_Å": 2.57, "nearest_O's_metals": "Ga at 1.86 Å (4 O), In at 2.22 Å (5 O), Zn at 2.44 Å (5 O)", "Bader_charge_e": 0.64}], "trapped_electrons": {"of_the_highest_filled_level": "In with 4 O has 22% (and gains 0.75 e), In with 5 O has 14% (and gains 0.36 e)", "closest_of_those_metals": "In–In at 2.72 Å, against 3.65 in the perfect film"}, "H's_wavenumbers_cm⁻¹": [2779, 1105, 968], "film's_change": {"furthest_move": "In by 1.83 Å", "move_over_0.5_Å": "2 In and 8 O", "bonds_broken": "4 In–O and 2 Ga–O", "bonds_made": "3 In–O, 3 Ga–O and 1 Zn–O"}, "atoms_within_3.5_Å_xyz": "H 0.00 0.00 0.00; O -0.40 -0.17 0.91; O 0.42 0.67 -1.37; Ga -1.23 -1.72 1.53; O -2.54 0.30 -0.89; In -1.29 1.85 -1.58; In 0.39 1.17 2.49; Zn 0.44 -0.93 -2.58; O 0.45 2.66 0.92; Zn -2.63 0.82 0.98; O 1.59 -2.09 1.64; O 1.76 -2.12 -1.62; Ga 1.87 1.73 -2.05; O -1.08 -3.07 0.30; Zn -2.55 -1.72 -1.13; O -1.20 -1.95 -2.43; In 0.99 -3.32 0.06; Ga 2.98 -0.90 1.56; O 2.41 0.57 2.44", "formation_energy_eV": {"r²SCAN": 0.47, "HSE06": 0.09, "DD-PBE0": -0.4, "HISS": -0.29, "HSE06, relaxed": 0.06}, "notes": ["The film doesn't go back once this form is undone, but in r²SCAN stays 0.77 eV over where it began, which could hide a gain of its own."]}, {"hydrogen_is": "a hydroxyl", "hydrogen": [{"nearest_O_Å": 0.996, "next_O_Å": 1.83, "between_those_O_Å": 2.82, "nearest_O's_metals": "Zn at 2.08 Å (4 O), Ga at 2.16 Å (3 O), In at 2.20 Å (5 O)", "Bader_charge_e": 0.61}], "trapped_electrons": {"of_the_highest_filled_level": "Ga with 3 O has 27% (and gains 0.81 e), Zn with 3 O has 18% (and gains 0.35 e)", "closest_of_those_metals": "Ga–Zn at 2.36 Å, against 3.49 in the perfect film"}, "H's_wavenumbers_cm⁻¹": [3159, 1084, 1009], "film's_change": {"furthest_move": "Ga by 1.47 Å", "move_over_0.5_Å": "1 Ga, 6 O and 3 Zn", "bonds_broken": "1 Ga–O and 1 Zn–O", "bonds_made": "2 In–O, 1 Ga–O and 3 Zn–O"}, "atoms_within_3.5_Å_xyz": "H 0.00 0.00 0.00; O 0.16 -0.24 -0.95; O -0.48 0.36 1.73; Zn 0.37 1.65 -1.80; Zn -1.94 1.43 0.76; Ga 1.69 -1.75 -0.89; O -0.90 2.39 -0.52; In -1.34 -1.75 -1.49; Ga -0.92 -1.32 2.49; O 2.48 -1.55 0.79; O 0.28 -2.96 -0.67; O -2.98 0.26 -0.72; O -1.65 -2.41 1.07; Ga 0.64 1.21 3.10; O 1.99 2.58 -1.01; Zn 2.87 1.79 0.57", "formation_energy_eV": {"r²SCAN": 0.52, "HSE06": 0.49, "DD-PBE0": 0.09, "HISS": 0.4, "HSE06, relaxed": 0.44}}], "that_level_with_the_lower_of_H⁻_and_a_hydroxyl_beside_two_trapped_electrons_eV": {"r²SCAN": 0.79, "HSE06": 0.55, "DD-PBE0": 0.07, "HISS": 0.17, "HSE06, relaxed": 0.52}, "methods_agree_on_that_one's_sign": true, "notes": ["The defect was undone at 80 minima of charge +1, and the film gained under 0.05 eV at each."], "run_times": ["rough r²SCAN relaxations of a search, in our DFT code, 179 runs (168 to 169 atoms): 104 to 3,210 s each on 4 vCPUs (AMD EPYC, Intel Xeon).", "r²SCAN single points at the search's sites, with the search for lower states, in our DFT code, 4 runs (169 atoms): 86 to 103 s each on one H200.", "r²SCAN single points at the search's sites, with the search for lower states, in our DFT code (169 atoms): 14 s on one H100.", "r²SCAN relaxation and single point, in our DFT code, 3 runs (169 atoms): 16 to 19 s each on one H200.", "single points in HSE06, DD-PBE0, HISS, with the search for lower states, in our DFT code, 14 runs (168 to 169 atoms): 37 to 56 s each on one H200.", "HSE06 relaxation and single point, in our DFT code, 4 runs (168 to 169 atoms): 19 to 27 s each on one H200.", "r²SCAN relaxation and single point, in our DFT code, 6 runs (168 to 169 atoms): 169 to 523 s each on 8 vCPUs (AMD EPYC, Intel Xeon).", "rough r²SCAN relaxations of a search, in our DFT code (168 atoms): 55 s on 8 vCPUs (AMD EPYC).", "single points in r²SCAN, HSE06, DD-PBE0, HISS, with the search for lower states, in our DFT code (168 atoms): 130 s on one H200.", "single points in HSE06, with the search for lower states, in our DFT code (168 atoms): 36 s on one H200.", "the whole cell's rough r²SCAN force constants, by finite differences, in our DFT code, 10 runs (169 atoms): 116 to 171 s each on one H200.", "r²SCAN saddle search and single point, in our DFT code, 11 runs (169 atoms): 13 to 20 s each on one H200.", "HSE06 saddle search and single point, in our DFT code, 11 runs (169 atoms): 26 to 42 s each on one H200.", "the whole cell's rough r²SCAN force constants, by finite differences, in our DFT code, 10 runs (169 atoms): 127 to 201 s each on one H100.", "single points in HSE06, DD-PBE0, HISS, with the search for lower states, in our DFT code, 12 runs (169 atoms): 38 to 60 s each on one H100.", "the molecule H₂ in each method, in our DFT code (2 atoms): 68 s on one H200.", "r²SCAN saddle search and single point, in our DFT code, 8 runs (169 atoms): 188 to 810 s each on 8 vCPUs (AMD EPYC, Intel Xeon).", "HSE06 saddle search and single point, in our DFT code, 8 runs (169 atoms): 27 to 40 s each on one H100.", "r²SCAN force constants by finite differences, in our DFT code, 3 runs (169 atoms): 13 to 18 s each on one H200.", "HSE06 relaxation and single point, in our DFT code, 3 runs (169 atoms): 23 to 29 s each on one H100.", "r²SCAN force constants by finite differences, in our DFT code, 3 runs (169 atoms): 293 to 1,104 s each on 8 vCPUs (AMD EPYC, Intel Xeon)."]}